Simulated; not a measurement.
{"formula": "AgCuCdSiS4", "space_group": "I-4", "property": "thermal expansion", "method": {"name": "the quasi-harmonic approximation to first order (Grüneisen's relation), by finite displacements in r²SCAN", "program": "The DFT code for the forces and stresses, with our own scripts for the phonons and their sums", "known_error": "In our test of r²SCAN on 31 insulators without moments, mostly simple and all bonded in three dimensions, the mean coefficient near 300 K was typically 9% from the measured one, and nine in ten were within 20%, while the seven whose axes were compared, all uniaxial, were typically 1 × 10⁻⁶/K off along an axis and 4 at worst, which a crystal that expands more may exceed."}, "notes": ["The phonons are frozen waves at 3 special wavevectors, in supercells of up to 32 atoms, with the crystal pulled and pushed by up to 0.8%.", "The modes and the stiffness are kept as at 0 K, so above 300 K a real crystal's coefficient usually rises further than these do.", "The full quasi-harmonic approximation, which lets the crystal soften as it swells and here, as a simplification, takes each frequency as a straight line in the strain, tends to overshoot in insulators.", "The listed modes are at the volume of 0 K, and their Grüneisen parameters are for pressure from all sides. A single mode's is less sure than a group's, above all at a low frequency.", "Left out are defects, melting and other changes of phase, and any anharmonicity beyond the modes' shift with strain.", "A mean coefficient is over the directions, and at one temperature unless a range is named. The bulk moduli are Reuss's bound. Those at 0 and 300 K are the static lattice's at those temperatures' volumes, so they have only the softening that comes from swelling. The modes are grouped by frequency, and their Grüneisen parameters are weighted by heat capacity. Those, the thermal pressures and any compliances are at the volume of 0 K with zero-point motion, and the mean coefficient is the thermal pressure over three times the modulus there.", "Wavevectors q are in the reciprocal axes of the conventional cell.", "The remaining notes are on the crystal's structure and ground state.", "r²SCAN puts Cu's and Ag's filled d levels too high, so such a compound's gap is typically 0.6 to 1.1 eV too narrow, and can close."], "values": {"mean_linear_expansion_at_300_K_1e-6_per_K": 8.0, "expansion_by_axis_at_300_K_1e-6_per_K": {"a": 6.6, "b": 6.6, "c": 10.9}, "thermal_pressure_by_axis_at_300_K_MPa_per_K": {"a": 1.7, "b": 1.7, "c": 1.7}, "compliances_at_0_K_per_TPa": {"S11 + S12": 13.2, "S13": -9.43, "S33": 25.4}, "mean_linear_expansion_by_temperature_1e-6_per_K": {"100 K": 3.5, "200 K": 6.8, "300 K": 8.0, "400 K": 8.6, "500 K": 8.8, "700 K": 9.1, "1000 K": 9.2, "1300 K": 9.3}, "mean_linear_expansion_from_300_to_1000_K_1e-6_per_K": 8.9, "fully_quasi_harmonic_expansion_at_300_K_1e-6_per_K": 8.4, "mean_gruneisen_parameter_at_300_K": 0.96, "mean_frequency_by_third_of_the_modes_cm-1": {"lowest": 63, "middle": 203, "highest": 377}, "gruneisen_parameter_by_third_of_the_modes": {"lowest": 0.0, "middle": 1.8, "highest": 1.2}, "part_of_mean_expansion_by_third_of_the_modes_1e-6_per_K": {"lowest": 0.0, "middle": 5.1, "highest": 3.0}, "thermal_pressure_at_300_K_MPa_per_K": 1.7, "zero_point_swelling_percent_of_volume": 0.56, "volume_at_300_K_Å3_per_atom": 20.77, "density_at_300_K_g_per_cm3": 4.4, "static_bulk_modulus_GPa": 72, "bulk_modulus_at_0_K_GPa": 71, "bulk_modulus_at_300_K_GPa": 70, "heat_capacity_at_constant_pressure_at_300_K_J_per_K_mol_atoms": 22.4, "specific_heat_at_300_K_J_per_g_K": 0.407, "calculated_wavevectors": [{"at": "q = (0, 0, 1/2)", "percent_of_zone": 25.0, "modes_as_cm-1_and_gruneisen_parameter": [[34, -1.2], [34, -1.2], [49, -1.5], [49, -1.5], [50, 0.4], [61, 0.8], [91, 0.9], [91, 1.6], [91, 1.6], [168, 1.8], [180, 2.25], [180, 2.25], [240, 1.65], [240, 1.65], [255, 1.68], [274, 1.44], [274, 1.44], [280, 1.34], [289, 1.1], [299, 1.37], [380, 1.15], [476, 1.19], [476, 1.19], [521, 1.02]]}, {"at": "q = (1/2, 0, 0)", "percent_of_zone": 50.0, "modes_as_cm-1_and_gruneisen_parameter": [[41, -1.9], [42, -1.1], [50, -0.2], [60, 0.3], [69, 0.6], [82, 0.9], [90, 1.2], [96, 1.4], [114, 1.6], [172, 2.08], [179, 1.81], [186, 1.49], [220, 1.87], [234, 1.44], [240, 1.99], [274, 1.56], [284, 1.45], [286, 1.34], [288, 1.42], [302, 1.07], [378, 1.15], [479, 1.18], [497, 1.12], [501, 1.08]]}, {"at": "q = (1/2, 1/2, 1/2)", "percent_of_zone": 25.0, "modes_as_cm-1_and_gruneisen_parameter": [[39, -1.8], [49, 0.3], [50, -0.3], [55, -0.8], [58, -0.3], [62, 0.0], [83, 0.7], [92, 1.0], [115, 2.1], [181, 2.13], [189, 1.3], [194, 1.43], [222, 2.46], [232, 1.61], [237, 1.69], [252, 1.97], [270, 1.39], [297, 0.9], [299, 1.45], [302, 1.33], [381, 1.17], [488, 1.12], [488, 1.12], [510, 1.07]]}]}, "structure": {"cell": {"a": 5.555, "c": 10.663}, "sites": [["Ag", "2a", 0, 0, 0], ["Cu", "2b", 0, 0, 0.5], ["Cd", "2c", 0, 0.5, 0.25], ["Si", "2d", 0, 0.5, 0.75], ["S", "8g", 0.1992, 0.2644, 0.6291]], "relaxed_in": "r²SCAN", "starting_structure": "a calculated one from the Open Quantum Materials Database"}, "ground_state": {"method": "r²SCAN", "program": "dft", "energy_above_hull_meV_per_atom": 11, "magnetic_order": "none"}, "notes_on_the_results": {"notes": ["As a check, a set that samples the zone more coarsely (one special wavevector, in a supercell of 16 atoms) gives a mean coefficient of 8.5 × 10⁻⁶/K and a mean Grüneisen parameter of 1.00, both at 300 K. Along an axis the two sets' coefficients differ by up to 1.2 × 10⁻⁶/K. Both sets were chosen by the learned potentials PET-OMAD and PET-MAD, which give 3.8 and 6.8 × 10⁻⁶/K for the mean coefficient at 300 K, on structures that the potentials relaxed and DFT didn't.", "In the coarser set of wavevectors, the Grüneisen parameters of the groups of modes differ by up to 0.15, and their mean frequencies by up to 6%.", "Modes with a negative Grüneisen parameter cancel 16% of what the rest adds to the mean coefficient. In the coarser set that share is 14%.", "In DFT the crystal has no imaginary mode at the wavevectors that were calculated for these numbers, near the volume that zero-point motion gives it. It is stable throughout the zone in the learned potentials PET-OMAD, PET-MAD and PET-OMat, on structures that the potentials relaxed and DFT didn't.", "A separate calculation of its harmonic spectrum, by frozen waves, found no imaginary mode at its own wavevectors."]}, "run_times": {"this_property": ["The learned potential PET-OMAD, relaxation, and quasi-harmonic phonons in supercells (8-atom unit cell): 2.8 min on 4 vCPUs (AMD EPYC).", "The learned potential PET-MAD, relaxation, and quasi-harmonic phonons in supercells (8-atom unit cell): 3.2 min on 4 vCPUs (AMD EPYC).", "The learned potential PET-OMat, relaxation, and quasi-harmonic phonons in supercells (8-atom unit cell): 2.1 min on 4 vCPUs (AMD EPYC).", "r²SCAN single point (8 atoms, 128 k-points): 11 s on 4 vCPUs (AMD EPYC).", "r²SCAN single point, 15 runs (8 atoms, 128 k-points): 10 to 12 s each on 4 vCPUs (AMD EPYC), summing to 2.7 min.", "r²SCAN single point, 200 runs: from 7 s (16 atoms, 80 k-points) to 42 s (32 atoms, 48 k-points) on 16 vCPUs (AMD EPYC), summing to 66 min.", "Together these used 18 vCPU-hours."]}}